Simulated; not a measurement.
{"formula": "YTe3", "space_group": "Cmcm", "property": "Seebeck coefficient against doping and temperature", "of": {"carriers": "electrons"}, "method": {"name": "Boltzmann equation at a constant relaxation time, on HSE06's bands with spin–orbit coupling, as our own script fitted them to its levels and r²SCAN's", "program": "The DFT code and BoltzTraP2 26.3.1", "known_error": "In our tests on five undoped semimetals at 300 K, it had the wrong sign in two, and missed the measured coefficients by 8 to 79 μV/K, while it gave another, Fe₂VAl, a false gap of about 1 eV. In later tests with the DFT code on ScAs and WSi₂, whose bands overlap by over 1 eV, it had the right signs, and missed their small coefficients by up to 7 μV/K. Our only test on a doped crystal whose bands overlap by over 0.1 eV in r²SCAN was Cu₃SbSe₄, which is really a semiconductor, and there it missed measured coefficients by up to 370 μV/K."}, "notes": ["Each mass is that of one parabolic band with as many electrons and the same conductivity or Seebeck coefficient. Those are of the electrons alone, and count the undoped crystal's own among them. The Seebeck mass is null where no such band was found.", "While one sign of carrier conducts, the coefficient depends on how the relaxation time changes with energy, and not on its length. The second set of values has scattering in proportion to the density of states, which in doped crystals missed measurements by more, nearly always falling short, and sometimes had the wrong sign. Among undoped semimetals it had the measured sign in CoSi, NbP, NbAs, TaAs and ScAs, but on r²SCAN's bands not in Fe₂VAl.", "Doping only moves the Fermi level in the static crystal's bands, which is crude at 10²¹ per cm³. Phonon drag and polarons are left out, and whether the crystal can be so doped or so heated isn't calculated."], "caution": "Some of these results are doubtful; see the notes after them.", "structure": {"cell": {"a": 4.271, "b": 25.746, "c": 4.363}, "sites": [["Y", "4c", 0, 0.1702, 0.25], ["Te", "4c", 0, 0.2942, 0.25], ["Te", "4c", 0, 0.5726, 0.25], ["Te", "4c", 0, 0.9272, 0.25]], "relaxed_in": "r²SCAN+rVV10", "starting_structure": "a calculated one from the Materials Project"}, "values": {"seebeck_coefficient_microvolt_per_K": null}, "ground_state": {"method": "r²SCAN+rVV10", "program": "dft", "energy_above_hull_meV_per_atom": 0, "magnetic_order": "none"}, "notes_on_the_results": {"notes": ["The interpolation misses further points by about 12 meV, which is more than our check allows. So the figures are only a guide, and aren't counted as this crystal's values.", "The bands are r²SCAN's, corrected by a fit to HSE06's own levels at 51 k-points. Near the edges the fit misses a point that is left out of it by about 17 meV, on average.", "The bands have an overlap of 4.43 eV, against an overlap of 4.07 eV in r²SCAN with spin–orbit coupling. A narrow gap or an overlap can change much with the method, and these results with it. HSE06 was made self-consistent on a thin k-mesh, which can widen a narrow gap by about 0.05 eV.", "Within 0.3 eV of their bottom, the conduction bands have minima at a point near k = (0.5, 0, 0) (2 valleys), at the zone-boundary point k = (0, 0, 0.5) (one valley, 0.15 eV higher), at a point near k = (0, 0.31, 0.5) (2 valleys, 0.19 eV higher), at a point near k = (0, 0.69, 0.5) (2 valleys, 0.22 eV higher) and further off at other points. Here k is in the reciprocal axes of the conventional cell. Valleys with a barrier of under 15 meV between them count as one.", "BoltzTraP2 interpolated the bands from 802 k-points that symmetry leaves distinct, and misses further points in and around the overlap by about 12 meV.", "If the real crystal has a gap, even HSE06 may leave it too narrow or closed, since the structure was relaxed without one, which can move the bonds that set it.", "The undoped crystal's own electrons and holes change the coefficient by 10 μV/K or more up to 10²¹ per cm³ at 300 K, up to 10²¹ at 600 K and up to 10²¹ at 900 K, and the second set's often at heavier doping and lower temperature too. Those values hang on the overlap, and on giving electrons and holes the same relaxation time.", "The undoped values hang on the overlap, and the coefficient above all on the assumption that electrons and holes have the same relaxation time.", "The values without an axis are for grains of all orientations side by side. It can conduct under 5% as well along b as it does at best, so the coefficient there is of little use, and a few carriers of the other sign can set it.", "The highest power factor is sought among the dopings of 10¹⁷ to 10²¹ per cm³ that give the coefficient the carriers' own sign, and leave the Fermi level within 0.5 eV of the overlap. At 600 and 900 K it is still rising at one of those limits. At 300, 600 and 900 K its coefficient is under 100 μV/K in size, so the carriers' own conduction of heat would leave a poor thermoelectric."]}, "run_times": {"this_property": ["r²SCAN single point, 2 runs (8 atoms): 6 s (60 k-points) and 20 s (480 k-points) on 4 vCPUs (AMD EPYC).", "r²SCAN single point with band energies (8 atoms, 243 k-points, bands at 177 k-points): 10 s on 16 vCPUs (AMD EPYC).", "r²SCAN+SOC single point with band energies, 14 runs (8 atoms, 240 k-points): from 19 s (bands at 9 k-points) to 55 s (bands at 84 k-points) on 16 vCPUs (AMD EPYC), summing to 8.3 min.", "Gaussian-process model of a hybrid's correction to the bands, 4 runs: 1 s each on 4 vCPUs (Intel Xeon), summing to 4 s.", "HSE06+SOC single point with band energies, 3 runs (8 atoms, 20 k-points, light settings): from 7.9 min (bands at 12 k-points) to 10 min (bands at 18 k-points) on 16 vCPUs (AMD EPYC), summing to 26 min.", "BoltzTraP2, band interpolation and Boltzmann transport (8 atoms, 22 bands, 802 irreducible k-points): 40 s on 4 vCPUs (Intel Xeon).", "BoltzTraP2, band interpolation and search for valleys (8 atoms, 22 bands, 802 irreducible k-points): 26 s on 4 vCPUs (Intel Xeon).", "Together these used 9.3 vCPU-hours."]}}